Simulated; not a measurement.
{"formula": "CsLiThS3", "space_group": "Cmcm", "property": "relaxed structure and formation energy", "method": {"name": "r²SCAN+rVV10", "program": "our DFT code"}, "notes": ["A learned potential took the relaxation's first steps, and DFT finished it. No distortion of lower symmetry was looked for, except any that an order of spins or orbitals brings, so the crystal may be unstable against one.", "The values with spin–orbit coupling rest on a further run, with no atom moved. All the others leave it out. In our tests on ThN and ThTe, the coupling raised the formation energy by 0.01 eV per atom in our DFT code, but by 0.06 and 0.03 in VASP.", "The hull is built from a list of measured and predicted phases of these elements, in the same method. Most of those were relaxed by a learned potential and then loosely by DFT, which in a few left the potential's cell as it was.", "In our tests the cohesive energies of Th to Cm missed by up to 1 eV per atom.", "A label such as S1 counts that element's sites, in the structure's order.", "The formation energy is relative to bcc Cs, bcc Li, fcc Th and orthorhombic S₈.", "Our list of phases has no other structure of this formula, so none was compared.", "Thorium has no stable isotope, so this crystal is radioactive.", "The gap in r²SCAN+rVV10 is typically 20 to 30% too narrow, by our tests."], "structure": {"cell": {"a": 4.203, "b": 14.826, "c": 10.838}, "sites": [["Cs", "4c", 0, 0.2617, 0.25], ["Li", "4c", 0, 0.5407, 0.25], ["Th", "4a", 0, 0, 0], ["S", "4c", 0, 0.9544, 0.25], ["S", "8f", 0, 0.3824, 0.5534]], "relaxed_in": "r²SCAN+rVV10", "before_relaxation": {"source": "a calculated one from the Open Quantum Materials Database", "space_group": "Cmcm", "cell": {"a": 4.224, "b": 15.112, "c": 10.843}, "sites": [["Cs", "4c", 0, 0.2597, 0.25], ["Li", "4c", 0, 0.5368, 0.25], ["Th", "4a", 0, 0, 0], ["S", "4c", 0, 0.9532, 0.25], ["S", "8f", 0, 0.3853, 0.5542]]}}, "values": {"formation_energy_eV_per_atom": -1.976, "energy_above_hull_meV_per_atom": 0, "cohesive_energy_eV_per_atom": 4.97, "band_gap_eV": 3.21, "gap_is_direct": false, "least_direct_gap_eV": 3.23, "density_g_per_cm3": 4.6, "volume_Å3_per_atom": 28.14, "magnetic_order": "none", "formation_energy_with_spin_orbit_eV_per_atom": -1.975, "band_gap_with_spin_orbit_eV": 3.2, "least_direct_gap_with_spin_orbit_eV": 3.24, "dimensions_of_bonding": 3, "is_polar": false, "nearest_neighbours_Å": {"Li–S": 2.42, "Th–S": 2.79, "Cs–S": 3.55}, "neighbours": {"Cs": "8 S (2 at 3.55, 4 at 3.68 and 2 at 3.74 Å)", "Li": "4 S (2 at 2.42 and 2 at 2.46 Å) [LiS₄ tetrahedron, angles 104 to 124°]", "Th": "6 S at 2.79 Å [ThS₆ octahedron, angles 82 to 98°]", "S1": "2 Li at 2.46 Å (117° apart), 2 Th at 2.79 Å and 2 Cs at 3.55 Å", "S2": "1 Li at 2.42 Å, 2 Th at 2.79 Å and 3 Cs (2 at 3.68 and 1 at 3.74 Å)"}, "shortest_distances_of_other_pairs_Å": {"Li–Th": 3.48, "Cs–Li": 3.89}, "lowest_mixture_of_other_formulas": [{"formula": "Cs2Li2ThS4", "space_group": "C2/m", "share_of_atoms": 0.75, "formation_energy_eV_per_atom": -1.839, "structure_is_from": "Alexandria"}, {"formula": "ThS2", "space_group": "Pnma", "share_of_atoms": 0.25, "formation_energy_eV_per_atom": -2.329, "structure_is_from": "the Materials Project"}], "energy_above_that_mixture_meV_per_atom": -14}, "notes_on_the_results": {"notes": ["Through its 4 S, Li shares edges with 4 Th, and corners with 2 Li (Li–S–Li 117°). Through its 6 S, Th shares edges with 4 Li and 2 Th, and corners with 2 Th (Th–S–Th 152°). That count leaves out Cs.", "The relaxed crystal is itself among the listed phases, one from OQMD.", "No moments survive from a start with parallel spins.", "The band gap is indirect, from a point near k = (0, 1, 0.12) to a point near k = (0.5, 0.01, 0). The least direct gap lies at the zone-boundary point k = (0, 1, 0). Here k is in the reciprocal axes of the conventional cell."], "on_the_method": {"known_error": "On compounds with a large volume per atom in our tests, it missed measured formation enthalpies by 0.06 eV per atom and volumes by 1.7% on average. Its competing phases and elements may have used any of our builds. Put on one zero, their energies agreed within 0.13 meV per atom in nine of ten, but about one magnetic run in fifty ended in another state."}}, "run_times": {"relaxation_and_ground_state": ["The learned potential PET-MAD, first guess at the structure, which DFT may not use (12 atoms): 13 s on 4 vCPUs (AMD EPYC).", "Our DFT code, r²SCAN+rVV10 single point, 3 runs (12 atoms): from 8 s (24 k-points) to 24 s (48 k-points, spin-polarised) on 4 vCPUs, summing to 50 s.", "Our DFT code, r²SCAN+rVV10 relaxation (12 atoms, 48 k-points, 6 steps): 10 s on 16 vCPUs (AMD EPYC).", "Our DFT code, r²SCAN+rVV10 single point with band energies (12 atoms, 48 k-points, bands at 52 k-points): 8 s on 16 vCPUs (AMD EPYC).", "Our DFT code, r²SCAN+rVV10 single point with band energies, 2 runs (12 atoms, 48 k-points): 11 s (bands at 7 k-points) and 15 s (bands at 15 k-points) on 4 vCPUs (Intel Xeon).", "Our DFT code, r²SCAN+rVV10+SOC single point with band energies (12 atoms, 24 k-points, bands at 11 k-points): 13 s on 16 vCPUs (AMD EPYC).", "Together these used 14 vCPU-minutes."]}}